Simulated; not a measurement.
{"formula": "PbNpOsO6", "space_group": "P-31c", "property": "electric field gradients and quadrupole couplings", "method": {"name": "r²SCAN+U (U = 1 eV on Np)", "program": "dft", "known_error": "These runs use the DFT code's usual PAW data, as the ground state did."}, "notes": ["The gradients are for atoms at rest. Vzz is the tensor's principal value of largest size. A coupling is the size of eQVzz/h, for the isotope's tabulated quadrupole moment Q (Stone, IAEA, INDC(NDS)-0833, 2021).", "Spin–orbit coupling is left out, which can move the gradients at and beside Pb, Np and Os. In our tests it moved some heavy elements' by next to nothing, and Bi's in Bi₂Se₃ by over half.", "We haven't compared a gradient at Pb and Os with measurement, so the known error doesn't cover it.", "The gradient at Os depends on how its open d shell is filled, which spin–orbit coupling, left out here, can change. In our tests on four salts of Fe with nearly degenerate d orbitals, the splittings were mostly 1.6 to 3 times too large.", "The remaining notes are on the crystal's structure and ground state.", "The ground state's moments on neptunium are the spins alone, without the orbital moments that spin–orbit coupling brings. The real moments on neptunium, and their order, may be quite different, or they may vanish.", "With spin–orbit coupling a gap in r²SCAN+U is usually too narrow, so it needn't be nearer the real one than the gap without.", "The magnetic orders were compared without spin–orbit coupling, which is strong on Os, and can change which is lowest.", "r²SCAN+U can choose the wrong magnetic order, or give one to a crystal that really has none."], "caution": "The crystal's structure or ground state is in some doubt; see the notes after the results.", "values": {"sites": {"Pb": {"Vzz_1e21_V_per_m2": -8.92, "asymmetry": 0.74}, "Np": {"Vzz_1e21_V_per_m2": null}, "Os": {"Vzz_1e21_V_per_m2": -3.79, "asymmetry": 0.62, "Vzz_axis": "at 81° to its shortest bond (to O)", "isotope": "189Os", "quadrupole_coupling_size_MHz": 78.8, "highest_NQR_line_MHz": 41.9}, "O": {"Vzz_1e21_V_per_m2": 5.98, "asymmetry": 0.67, "isotope": "17O", "quadrupole_coupling_size_MHz": 3.7, "highest_NQR_line_MHz": 1.03}}}, "structure": {"cell": {"a": 5.503, "c": 10.52}, "sites": [["Pb", "2b", 0, 0, 0], ["Np", "2c", "1/3", "2/3", 0.25], ["Os", "2d", "2/3", "1/3", 0.25], ["O", "12i", 0.0263, 0.3801, 0.6468]], "relaxed_in": "r²SCAN+U (U = 1 eV on Np)", "starting_structure": "a calculated one from the Alexandria database"}, "ground_state": {"method": "r²SCAN+U", "program": "dft", "energy_above_hull_meV_per_atom": 104, "magnetic_order": "antiferromagnetic"}, "notes_on_the_results": {"notes": ["In 10²¹ V/m², Vzz comes out as +29.2 (asymmetry 0.46) at Np. That isn't given as a value, since the f shell may be partly filled, and this calculation can't be relied on for which of its orbitals are filled.", "By Löwdin's projections in the DFT code, Os's d orbitals hold 5.72 electrons, and dxy + dx²−y² − (dxz + dyz)/2 − dz² is −0.01, with z along the axis of Vzz. These counts move charge from anions to cations, so they compare only between sites with like neighbours, and to about 0.03 electron. A positive imbalance makes Vzz more positive, but uneven p orbitals, which aren't counted, often outweigh it.", "The gradients are those of the magnetic state, whose order, uneven filling of the orbitals or slight distortion can give a site a gradient or an asymmetry that the structure's symmetry forbids. Where it makes a site's atoms differ, the largest is given. Vzz runs from −4.63 to +5.98 at O. An NQR line leaves out the hyperfine field of that order, which would split it.", "The remaining notes are on the crystal's structure and ground state.", "An order of the f orbitals strains the crystal by up to 0.7% and shifts atoms by up to 0.04 Å, which is averaged out in the structure that is given.", "The electrons with a U may settle in several states, and this is the lowest that a search found in this cell.", "The ground state's band edges weren't searched for again with spin–orbit coupling, so its gap with that may be too wide.", "The crystal has moments on Os, which has no U, and in our tests on such compounds the gap in r²SCAN+U was typically a third of HSE06's."]}, "run_times": {"this_property": ["r²SCAN+U single point with electric field gradients (36 atoms, 96 k-points, spin-polarised): 1.7 min on 16 vCPUs (Intel Xeon).", "r²SCAN+U single point (36 atoms, 96 k-points, spin-polarised): 2.4 min on 16 vCPUs (Intel Xeon).", "Together these used 65 vCPU-minutes."]}}